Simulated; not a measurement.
{"formula": "CaAuZn3", "space_group": "Cmcm", "property": "optical response and colour of a metal", "method": {"name": "r²SCAN", "program": "dft", "known_error": "In our tests on 21 metals, its reflectance near 633 nm missed the measured one by 4 percentage points in the median, but by 19 to 28 in copper, TiN and AuAl₂, and in an earlier test by 38 in VN."}, "notes": ["The spectrum is that of independent particles, without local fields or spin–orbit coupling. The free electrons' damping isn't calculated, but taken as 0.1 eV. The transitions between bands are smeared by 0.1 eV, and their lifetimes, which would smooth peaks and dips, are left out.", "A reflectance is a flat surface's at normal incidence, and the colour is that of its mirror reflection in daylight. They and ε are means over polarisations. The film is free-standing and has that mean ε, and the sunlight is AM1.5G. The sphere is far smaller than the wavelength, and a value for a range is a mean over photon energy.", "r²SCAN puts the filled d bands of Au too high, so any transitions from them begin too low, in a true metal by some tenths of an eV.", "The lowest plasmon is taken as the first energy at which ε₁ rises through zero with an ε₂ under 2, or under 5 if that zero is sharp. The strongest peak of energy loss can lie far higher. Over 8 eV ε₁ often grazes zero, so the plasmon can be many eV wide, and another zero could have counted. Its energy hasn't been tested against measurement."], "structure": {"cell": {"a": 5.807, "b": 11.418, "c": 5.789}, "sites": [["Ca", "4c", 0, 0.2519, 0.25], ["Au", "4c", 0, 0.6403, 0.25], ["Zn", "4c", 0, 0.8636, 0.25], ["Zn", "8e", 0.2417, 0, 0]], "relaxed_in": "r²SCAN", "starting_structure": "a calculated one from the Alexandria database"}, "values": {"unscreened_plasma_energy_of_free_electrons_eV": 6.0, "least_unscreened_plasma_energy_over_polarisations_eV": 5.61, "polarisation_of_plasmon_and_onset": "along c", "lowest_plasmon_eV": 10.85, "interband_onset_eV": null, "reflectance_percent": {"450 nm": 75, "550 nm": 79, "633 nm": 79, "650 nm": 78}, "permittivity_at_633_nm": {"ε1": -21, "ε2": 15}, "interband_ε2": {"0.5 eV": 102, "0.75 eV": 47, "1 eV": 36, "1.25 eV": 20, "1.5 eV": 18, "2 eV": 13, "3 eV": 4.0, "5 eV": 5.1}, "plasmonic_quality_−ε1/ε2_at_633_nm": 1.4, "colour_CIELAB": {"L*": 91, "a*": -1, "b*": 4, "C*": 4}, "sunlight_absorbed_by_an_opaque_piece_percent": 21, "daylight_through_a_10_nm_film_percent": 31, "width_of_hyperbolic_range_eV": 0.0, "absorption_of_a_small_sphere_in_water_um2_per_um3": {"400 to 700 nm": 22, "700 to 1350 nm": 3.1}, "mean_interband_ε2_from_800_to_2500_nm": 38}, "ground_state": {"method": "r²SCAN", "program": "dft", "energy_above_hull_meV_per_atom": 38, "magnetic_order": "none"}, "notes_on_the_results": {"notes": ["The free electrons' plasma energy is 6.00 eV (6.2 along a, 5.6 along b and 6.2 along c). The plasmon is given for light polarised along c, where the crystal conducts best. With the transitions between bands, the lowest plasmon lies at 10.85 eV, where that polarisation's ε₁ rises through zero and ε₂, with the free electrons' part, is 0.93.", "Up to 8 eV, the mean ε₂ of the transitions between bands has a local peak of 5.7 at 4.2 eV. For light polarised along c, the ε₂ of the transitions between bands is already over 1 at 0.3 eV, the lowest energy that is looked at, so no onset is given. A clear window, in which it stays under 1 just above the plasmon, is looked for only where the plasmon lies under 5 eV.", "At 633 nm, depending on the polarisation, it reflects 80% along a, 78% along b and 79% along c, a contrast of 2 points.", "Between 0.5 and 5 eV, a small sphere of it in water absorbs with its most prominent peak at 3.68 eV, where its cross-section for each volume is 92 μm² per μm³ and ε is −3.2 + 3.7i for the polarisation that absorbs most. The sphere's plasmon needs ε₁ near −3.5 and a small ε₂.", "From 3.82 eV to 4.03 eV, ε₁ is negative for one polarisation and positive for another. But to count as hyperbolic it has to be larger in size than ε₂ in both, and no such range is 0.05 eV wide. Within that stretch it comes nearest at 3.92 eV, where ε is −1.8 + 3.9i along a, 0.37 + 6.3i along b and −1.8 + 4.2i along c."]}, "run_times": {"this_property": ["r²SCAN single point with independent-particle optics (10 atoms, 320 k-points, 160-point k-mesh for the optics, 133 bands, k·p interpolation between the k-points): 1.7 min on 4 vCPUs (Intel Xeon)."]}}